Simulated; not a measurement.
{"formula": "NbCr2", "space_group": "Fd-3m", "property": "relaxed structure and ground state", "method": {"name": "r²SCAN", "program": "VASP 6.6.1", "in_general": "The crystal is relaxed with density functional theory in VASP, a plane-wave PAW code, using r²SCAN, a meta-GGA functional, with spin. DFT starts from a learned potential's guess (PET-MAD or PET-OMat) where that lies near the starting structure, and from the starting structure too where the guess goes far. A few collinear magnetic orders are tried wherever a moment survives, and the relaxation keeps the starting symmetry unless such an order lowers it. All this is at 0 K, for perfectly ordered crystals, without zero-point energy, spin–orbit coupling, a Hubbard U or long-range dispersion forces. VASP gives the energies, forces and stresses, and our own optimiser moves the atoms and the cell, with the stress corrected for the finite cutoff.", "caveats": ["r²SCAN puts the magnetic metals Cr, Fe and Co too low in energy beside many of their compounds, so one that has been made can seem unstable, most of all where that element is among its competing phases. In our tests, the formation energies of CoSb, Co₂P, Zr₂Co, HfCo₂, FeGe, FeSi and Cr₃Si lay about 0.1 to 0.2 eV per atom above measured ones, but those of Pt's alloys with Cr or Fe (CrPt₃, FePt, FePt₃ and Fe₃Pt) lay about as far below."]}, "notes": ["r²SCAN puts the magnetic metals Cr, Fe and Co too low in energy beside many of their compounds, so one that has been made can seem unstable, most of all where that element is among its competing phases. In our tests, the formation energies of CoSb, Co₂P, Zr₂Co, HfCo₂, FeGe, FeSi and Cr₃Si lay about 0.1 to 0.2 eV per atom above measured ones, but those of Pt's alloys with Cr or Fe (CrPt₃, FePt, FePt₃ and Fe₃Pt) lay about as far below."], "structure": {"origin_choice": 2, "cell": {"a": 6.917}, "sites": [["Nb", "8a", 0.125, 0.125, 0.125], ["Cr", "16d", 0.5, 0.5, 0.5]], "relaxed_in": "r²SCAN", "starting_structure": "a measured one from the Crystallography Open Database", "before_relaxation": {"space_group": "Fd-3m", "origin_choice": 2, "cell": {"a": 6.974}, "sites": [["Nb", "8a", 0.125, 0.125, 0.125], ["Cr", "16d", 0.5, 0.5, 0.5]]}}, "values": {"volume_Å3_per_atom": 13.79, "density_g_per_cm3": 7.9, "formation_energy_eV_per_atom": 0.148, "cohesive_energy_eV_per_atom": 4.3, "band_gap_eV": 0.0, "magnetic_order": "none"}, "measured": ["Measured at an unlisted temperature: a = 6.974 Å (Izvestiya Akademii Nauk SSSR, Neorganicheskie Materialy 1, 2205, 1965; COD 1524739). The relaxed volume is 2.4% smaller."], "notes_on_the_results": {"notes": ["Relaxed NbCr₂: space group Fd-3m, 6 atoms in the primitive cell, 13.79 Å³ per atom, 7.90 g/cm³", "Neighbours: Nb has 12 Cr at 2.87 Å and 4 Nb at 3.00 Å. Cr has 6 Cr at 2.45 Å and 6 Nb at 2.87 Å [icosahedron].", "Formation energy: 0.148 eV per atom, from bcc Nb (space group Im-3m) and antiferromagnetic bcc Cr (space group Im-3m).", "Cohesive energy: 4.30 eV per atom, from free atoms. The elements' own are Nb 6.40, Cr 3.47. These all leave out spin–orbit coupling, which usually lowers a free atom's energy more than a bound one's, and so would probably lower the crystal's cohesive energy by up to about 0.03 eV per atom.", "Magnetism: no moments.", "This is the lowest state found from 11 collinear starts. With each relaxed and with the full k-points, the best magnetic state is antiferromagnetic, with moments of up to 2.2 μB, and lies 149 meV per Cr higher.", "Band gap (r²SCAN): none, so it is a metal. The density of states at the Fermi level, averaged over about 0.1 eV, is 0.97 per eV per atom."]}, "run_times": {"this_calculation": ["VASP, r²SCAN single point, 16 runs: from 69 s (6 atoms, 4×4×4 k-mesh, spin-polarised, light settings) to 2.0 h (12 atoms, 216 k-points, spin-polarised, light settings) on 4 vCPUs, summing to 7.9 h.", "VASP, r²SCAN single point, 2 runs (12 atoms, 256 k-points, spin-polarised): 10 min and 53 min (light settings) on 16 vCPUs (AMD EPYC).", "The learned potential PET-OMat, finite-difference Hessian to precondition DFT's relaxation, 7 runs: from 7 s to 13 s (both of those: 12 atoms) on 4 vCPUs, summing to 66 s.", "VASP, r²SCAN relaxation, 2 runs (6 atoms, 6×6×6 k-mesh, spin-polarised, 2 steps): 4.5 to 5.2 min each on 4 vCPUs (Intel Xeon).", "VASP, r²SCAN relaxation, 3 runs (12 atoms, spin-polarised): from 1.7 h (108 k-points, 5 steps) to 3.7 h (96 k-points, 12 steps) on 16 vCPUs, summing to 7.9 h.", "VASP, r²SCAN relaxation, unfinished, 2 runs (12 atoms, spin-polarised): 6.0 h (96 k-points) and 6.0 h (108 k-points) on 16 vCPUs (AMD EPYC).", "VASP, r²SCAN single point with band energies (6 atoms, 8×8×8 k-mesh, bands at 68 k-points): 4.3 min on 4 vCPUs (AMD EPYC).", "Together these used 368 vCPU-hours."]}}